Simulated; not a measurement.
{"material": "amorphous Si₈₈Mg₁₂ oxynitride with 59% N", "family": "silicate glasses and oxynitrides", "design": {"base": "Si", "second": "Mg", "second_percent": 12, "third": null, "third_percent": 0, "fourth": null, "fourth_percent": 0, "nitrogen": 59}, "nominal_atomic_percent": {"Mg": 4.89, "N": 34.94, "O": 24.28, "Si": 35.89}, "method": "One cell of this glass, which learned potentials quenched from the melt and DFT then relaxed. One cell's values scatter about the glass's. Springs kept the hot anions from pairing. So fast a quench leaves more disorder than a real glass has, and the composition may really crystallise or unmix. VASP then calculated the cells in r²SCAN+rVV10 at one k-point, without spin. A cell counts as relaxed if no force is over 0.15 eV/Å. A learned potential proposes how the ions follow a strain or a field, and directions in which it slides are pinned. That can leave one cell's modulus a fifth too high. The moduli are Voigt's averages, an upper bound. Neighbours are counted within 1.32 times the cation's usual distance to its three nearest anions, and their means are over the cations. The mean bond length averages each kind of bond's median. The formation energy is from the elements' crystals and molecules, whose runs had their own cutoff and k-meshes, with no correction. The electrons' responses are plain r²SCAN's. The spectrum is of independent electrons on a finer mesh, with the empty bands raised by HSE06's shift. Tauc's line is fitted where α is 30,000 to 200,000 per cm, and no gap is given where it ends well below the cells' lowest transitions. The index is at 633 nm, from ε∞ in a finite field, with that spectrum's dispersion.", "check_against_measurements": {"summary": "Against measurements on dense films and bulk glasses of oxides and oxynitrides, this method's mean error, and its root-mean-square error in a change, were: density 1% low and 5% (45 cases); Young's modulus 18% low and 21% (29 cases); index 1% high and 3% (34 cases); dielectric constant κ 3% low and 37% (76 cases); Tauc gap 13% low and 23% (31 cases, and 1 with no value). Over amorphous materials of all sorts, they were 1% high and 2% for 50 bond lengths, and 1% high and 13% for 53 coordination numbers. No formation energy or thermal conductivity was compared.", "properties": {"density": {"bar": "met", "least_change_taken_as_resolved": "12%"}, "Young's modulus": {"bar": "missed, with an error in a change of 21% (23% among films), against a bar of 11% and 64% for predicting no change", "least_change_taken_as_resolved": "26%"}, "refractive index": {"bar": "missed, with an error in a change of 4.1% among films, against a bar of 3.5% and 19% for predicting no change", "least_change_taken_as_resolved": "7%"}, "dielectric constant κ": {"bar": "missed, with an error in a change of 37% (45% among films), against a bar of 15% and 90% for predicting no change", "least_change_taken_as_resolved": "45%"}, "Tauc gap": {"bar": "missed, with an error in a change of 23%, against a bar of 9% and 39% for predicting no change", "least_change_taken_as_resolved": "26%"}, "mean bond length": {"bar": "missed, with an error in a change of 2.7% among films, against a bar of 2% and 22% for predicting no change", "least_change_taken_as_resolved": "4%"}, "mean coordination number": {"bar": "missed, with an error in a change of 13% (15% among films), against a bar of 10% and 69% for predicting no change", "least_change_taken_as_resolved": "17%"}}}, "atoms_in_the_cell": {"Mg": 5, "N": 36, "O": 25, "Si": 37}, "density_g_per_cm3": 2.873, "youngs_modulus_gpa": 191.371, "mean_coordination": 4.048, "mean_bond_length_angstrom": 1.759, "formation_energy_ev_per_atom": -1.789, "bulk_modulus_gpa": 125.055, "shear_modulus_gpa": 76.859, "failures": [], "structure_from_the_learned_potential": {"cubic_cell_side_angstrom": 10.622, "positions_angstrom": {"Mg": [[8.507, 7.379, 4.491], [0.203, 0.476, 0.631], [7.744, 4.613, 3.01], [4.392, 5.021, 1.249], [0.595, 2.603, 2.613]], "N": [[1.205, 8.378, 6.485], [1.719, 0.592, 5.413], [8.904, 0.497, 1.249], [1.401, 8.63, 3.865], [8.585, 6.409, 2.444], [4.428, 9.798, 5.491], [0.751, 6.674, 1.993], [7.598, 0.389, 9.467], [7.571, 2.871, 7.86], [7.896, 0.288, 3.916], [9.29, 9.113, 5.609], [2.451, 6.019, 5.237], [10.466, 6.29, 4.657], [5.047, 8.754, 3.335], [5.107, 1.253, 3.754], [2.958, 5.4, 10.574], [9.534, 7.501, 7.923], [6.946, 2.816, 2.528], [7.362, 5.892, 7.258], [3.433, 0.059, 0.01], [2.931, 10.553, 2.874], [4.445, 3.988, 4.282], [7.472, 8.753, 0.882], [5.653, 6.626, 1.286], [9.563, 8.827, 2.672], [5.04, 6.731, 5.366], [4.998, 1.831, 6.603], [5.118, 10.238, 8.252], [3.065, 5.37, 8.12], [0.165, 0.649, 3.144], [7.268, 0.298, 6.703], [9.967, 4.192, 3.259], [2.758, 3.385, 6.351], [4.322, 2.676, 1.486], [1.138, 9.364, 1.059], [9.434, 4.888, 8.668]], "O": [[9.639, 7.409, 0.191], [1.626, 1.942, 0.878], [1.143, 3.629, 9.166], [0.722, 5.458, 7.015], [7.241, 6.752, 9.713], [9.054, 4.247, 6.056], [5.456, 4.432, 6.567], [6.922, 8.597, 5.209], [0.151, 10.202, 7.685], [3.807, 6.243, 2.913], [0.475, 3.148, 5.31], [5.402, 8.706, 10.143], [9.375, 2.505, 9.893], [2.448, 2.493, 3.705], [3.493, 8.3, 1.298], [7.133, 2.533, 5.165], [10.468, 4.765, 0.444], [6.166, 0.572, 1.102], [0.965, 6.576, 9.455], [6.701, 2.801, 10.436], [7.266, 5.596, 4.633], [2.832, 0.029, 7.602], [3.466, 2.747, 9.634], [3.181, 8.149, 9.152], [7.218, 8.623, 7.972]], "Si": [[7.81, 2.12, 9.421], [8.738, 7.842, 1.544], [8.289, 4.423, 7.466], [3.165, 1.789, 0.327], [10.188, 4.474, 4.945], [4.598, 7.561, 2.208], [7.838, 7.179, 8.266], [4.094, 2.592, 3.254], [4.172, 9.517, 9.504], [2.738, 9.742, 1.326], [5.32, 8.377, 4.985], [10.138, 5.872, 2.942], [7.909, 9.982, 5.395], [2.269, 5.06, 6.65], [9.263, 10.578, 2.814], [1.538, 10.12, 6.777], [0.231, 6.365, 0.405], [4.366, 10.312, 3.782], [6.396, 7.627, 0.178], [1.459, 10.431, 3.842], [2.795, 6.584, 9.35], [6.827, 10.164, 8.191], [6.843, 1.682, 3.776], [1.248, 7.374, 5.054], [2.696, 4.169, 9.391], [6.776, 1.928, 6.622], [1.847, 2.33, 5.295], [4.449, 3.324, 5.974], [4.334, 0.217, 6.887], [6.094, 2.204, 1.225], [3.932, 5.711, 4.44], [10.261, 3.846, 9.722], [7.553, 10.45, 0.543], [10.483, 6.156, 8.184], [10.171, 8.797, 6.956], [6.317, 5.697, 5.92], [0.608, 8.406, 2.342]]}}, "structure_relaxed_by_dft": {"cubic_cell_side_angstrom": 10.608, "positions_angstrom": {"Mg": [[8.499, 7.37, 4.473], [0.196, 0.485, 0.634], [7.727, 4.615, 2.986], [4.391, 5.01, 1.246], [0.594, 2.6, 2.611]], "N": [[1.205, 8.373, 6.48], [1.718, 0.592, 5.414], [8.887, 0.504, 1.255], [1.394, 8.62, 3.863], [8.575, 6.404, 2.434], [4.424, 9.792, 5.479], [0.753, 6.665, 1.993], [7.588, 0.387, 9.455], [7.561, 2.863, 7.853], [7.884, 0.287, 3.916], [9.282, 9.097, 5.599], [2.443, 6.005, 5.229], [10.451, 6.276, 4.652], [5.039, 8.737, 3.33], [5.104, 1.255, 3.753], [2.946, 5.384, 10.57], [9.522, 7.495, 7.919], [6.928, 2.817, 2.527], [7.352, 5.888, 7.243], [3.432, 0.061, 0.006], [2.932, 10.539, 2.869], [4.435, 3.985, 4.281], [7.463, 8.743, 0.867], [5.645, 6.614, 1.276], [9.549, 8.815, 2.671], [5.03, 6.722, 5.358], [4.993, 1.824, 6.592], [5.11, 10.217, 8.238], [3.059, 5.364, 8.114], [0.164, 0.649, 3.147], [7.262, 0.298, 6.698], [9.947, 4.185, 3.253], [2.754, 3.379, 6.349], [4.314, 2.669, 1.482], [1.135, 9.362, 1.059], [9.42, 4.882, 8.661]], "O": [[9.636, 7.396, 0.19], [1.625, 1.947, 0.875], [1.15, 3.608, 9.139], [0.719, 5.46, 7.002], [7.238, 6.73, 9.7], [9.032, 4.231, 6.053], [5.455, 4.424, 6.563], [6.913, 8.585, 5.207], [0.144, 10.198, 7.684], [3.8, 6.232, 2.905], [0.474, 3.151, 5.306], [5.393, 8.687, 10.12], [9.367, 2.496, 9.882], [2.441, 2.488, 3.701], [3.483, 8.289, 1.296], [7.126, 2.534, 5.16], [10.47, 4.748, 0.438], [6.15, 0.57, 1.1], [0.967, 6.573, 9.442], [6.7, 2.8, 10.423], [7.258, 5.592, 4.617], [2.826, 0.026, 7.605], [3.474, 2.735, 9.609], [3.163, 8.14, 9.136], [7.205, 8.608, 7.962]], "Si": [[7.803, 2.113, 9.407], [8.722, 7.834, 1.536], [8.271, 4.416, 7.461], [3.164, 1.784, 0.322], [10.161, 4.465, 4.938], [4.592, 7.547, 2.198], [7.832, 7.167, 8.254], [4.089, 2.588, 3.251], [4.16, 9.501, 9.482], [2.734, 9.736, 1.319], [5.312, 8.366, 4.979], [10.125, 5.86, 2.934], [7.9, 9.97, 5.393], [2.267, 5.051, 6.644], [9.248, 10.564, 2.817], [1.533, 10.108, 6.778], [0.242, 6.351, 0.409], [4.368, 10.299, 3.77], [6.388, 7.612, 0.169], [1.463, 10.421, 3.842], [2.795, 6.571, 9.343], [6.817, 10.148, 8.182], [6.836, 1.683, 3.773], [1.247, 7.359, 5.048], [2.7, 4.156, 9.377], [6.766, 1.927, 6.615], [1.843, 2.329, 5.296], [4.443, 3.317, 5.975], [4.328, 0.22, 6.878], [6.085, 2.206, 1.221], [3.924, 5.701, 4.432], [10.257, 3.834, 9.703], [7.543, 10.439, 0.542], [10.468, 6.15, 8.176], [10.156, 8.789, 6.953], [6.309, 5.693, 5.905], [0.609, 8.396, 2.336]]}}, "run_times": ["melt and quench on the learned potential PET-MAD-S 1.6 (with VASP's single points, to correct its pressure), 6 runs (98 to 103 atoms): 2,980 to 4,328 s each on 4 vCPUs (AMD EPYC, Intel Xeon).", "r²SCAN+rVV10 relaxation in VASP, 6 runs (98 to 103 atoms): 221 to 619 s each on 16 vCPUs (AMD EPYC, Intel Xeon).", "r²SCAN response to a field in VASP, 4 runs (98 to 103 atoms): 415 to 749 s each on 16 vCPUs (Intel Xeon).", "r²SCAN+rVV10 force constants in VASP, 4 runs (98 to 103 atoms): 445 to 876 s each on 16 vCPUs (AMD EPYC, Intel Xeon).", "r²SCAN+rVV10 elastic constants in VASP, 6 runs (98 to 103 atoms): 474 to 815 s each on 16 vCPUs (AMD EPYC, Intel Xeon).", "HSE06 levels in VASP, 4 runs (98 to 103 atoms): 74 to 112 s each on 16 vCPUs (Intel Xeon).", "r²SCAN optical spectrum in VASP, 4 runs (98 to 103 atoms): 313 to 583 s each on 16 vCPUs (AMD EPYC, Intel Xeon)."]}